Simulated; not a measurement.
{"formula": "NaMnF3", "space_group": "Pnma", "property": "band gap and magnetic moments under pressure", "method": {"name": "r²SCAN+U (U = 1.7 eV on Mn), from cells of slightly less and more volume with the shape and atoms relaxed, at 0 K", "program": "dft", "known_error": "In our tests of r²SCAN on nine mostly stiff crystals without moments, the gap's dE/d ln V was on average 1.0 eV from the measured one and its dE/dP 7 meV per GPa, though a soft crystal's error per GPa can be many times that, and those tests say nothing of a magnet's slopes."}, "notes": ["The remaining notes are on the crystal's structure and ground state.", "In our tests on five chlorides and bromides, the gap in r²SCAN with a U was up to 1.5 eV too narrow. We have tested no fluoride, whose gap may be several eV too narrow.", "r²SCAN+U can choose the wrong magnetic order, or give one to a crystal that really has none."], "caution": "Some of these results are doubtful; see the notes after them.", "values": {"gap_slope_with_pressure_meV_per_GPa": 13.8, "gap_slope_with_log_volume_eV": -0.91, "least_direct_gap_slope_with_log_volume_eV": -1.07, "log_moment_slope_with_log_volume": 0.04, "hydrostatic_bulk_modulus_GPa": 66.2}, "structure": {"cell": {"a": 5.756, "b": 7.968, "c": 5.506}, "sites": [["Na", "4c", 0.0616, 0.25, 0.5182], ["Mn", "4a", 0, 0, 0], ["F", "4c", 0.4428, 0.25, 0.3757], ["F", "8d", 0.1951, 0.5656, 0.3098]], "relaxed_in": "r²SCAN+U (U = 1.7 eV on Mn)", "starting_structure": "a measured one from the Crystallography Open Database"}, "ground_state": {"method": "r²SCAN+U", "program": "dft", "energy_above_hull_meV_per_atom": 0, "band_gap_eV": 3.89, "magnetic_order": "antiferromagnetic"}, "notes_on_the_results": {"notes": ["With 2% less and more volume (steps of 0.02 in ln V), and the shape and atoms relaxed, in the same magnetic order, the pressure changes by +1.38 and −1.27 GPa, which is a bulk modulus of 66.2 GPa. Each 1% of volume changes a by 0.22%, b by 0.37% and c by 0.41%.", "The r²SCAN+U gap changes by +19 meV when squeezed and by −17 meV when stretched, so dE/d ln V is −0.91 eV and dE/dP is 13.8 meV per GPa.", "The least direct gap changes by +22 meV when squeezed and by −20 meV when stretched, so its dE/d ln V is −1.07 eV and its dE/dP is 16.1 meV per GPa.", "The integral of the spin density's size, which is 0.97 μB per atom, changes by −0.09% when squeezed and by +0.09% when stretched, so d ln m/d ln V is 0.04.", "A slope of under 1 eV in the volume is within the method's error, so even its sign is unsure."]}, "run_times": {"this_property": ["r²SCAN+U relaxation in a fixed cell, 8 runs (20 atoms, 150 k-points, spin-polarised): from 17 s (1 step) to 41 s (4 steps) on 16 vCPUs (AMD EPYC), summing to 4.1 min.", "r²SCAN+U single point with band energies, 3 runs (20 atoms, 150 k-points, spin-polarised): from 20 s to 27 s (both of those: bands at 57 k-points) on 16 vCPUs (AMD EPYC), summing to 70 s.", "Together these used 84 vCPU-minutes."]}}